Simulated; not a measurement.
{"series": "The hops that limit the travel of guests between the sites in In0.5Ga0.5As ordered in (001) planes, at the charge +1", "what_changes": "the guest", "about": "These values are gathered from the members' own records, and the series may have further members that aren't given here. A pair of members is compared in the methods that have both. The methods disagree on it if two put it in opposite orders, each by more than any stated margin, and it's otherwise too close to tell if one is within that margin. Signs are counted likewise. A percentage is null where the mean size is within the margin. Agreement between methods doesn't show that they're right.", "quantities": [{"quantity": "the migration volume, in Å³", "methods_and_checks": ["Plane-wave PAW DFT, from supercells' stresses, with each method on its own lattice. This kind missed its check against measurements. The main methods missed five measured migration volumes, all small, by 93% of their mean size on average. Only one was in a host with a gap, germanium, where r²SCAN has the right sign but over twice the size. No saddle's anisotropy was checked. A migration volume can depend on the supercell's size, mostly in oxides and Ge. In r²SCAN a larger supercell changed 13 of 77 migration volumes by over 10% and 0.5 Å³, with a median of 19% among those. Ten of them were among the 32 in oxides, and two among the five in Ge."], "members": [{"member": "an interstitial Ag", "r²SCAN": 3.2, "HSE06": 3.4, "PBEsol": 3.4}, {"member": "an interstitial Au", "r²SCAN": -6.0, "HSE06": -6.3, "PBEsol": -6.4}, {"member": "an interstitial B", "note": "The atom that moves most is As.", "r²SCAN": 0.5, "HSE06": 0.8, "PBEsol": -0.1}, {"member": "an interstitial Br", "note": "The atom that moves most is As.", "r²SCAN": 4.5, "HSE06": 4.7, "PBEsol": 1.8}, {"member": "an interstitial Cl", "note": "The atom that moves most is As.", "r²SCAN": 2.5, "HSE06": 3.0, "PBEsol": -0.3}, {"member": "an interstitial Cr", "r²SCAN": 5.1, "HSE06": 4.8, "PBEsol": 5.3}, {"member": "an interstitial H", "r²SCAN": -8.6, "HSE06": -9.0, "PBEsol": -8.5}, {"member": "an interstitial Li", "r²SCAN": 2.2, "HSE06": 2.2, "PBEsol": 2.2}, {"member": "an interstitial Na", "r²SCAN": 3.4, "HSE06": 3.4, "PBEsol": 3.2}, {"member": "an interstitial P", "r²SCAN": -4.0, "HSE06": -4.0, "PBEsol": -2.8}], "agreement": {"margin": 0.7, "all methods": {"on_each_member's_sign": {"agree": 8, "disagree": 0, "too_close_to_tell": 2}, "on_each_pair's_order": {"agree": 36, "disagree": 3, "too_close_to_tell": 6}}, "HSE06 against r²SCAN": {"on_each_member's_sign": {"agree": 9, "disagree": 0, "too_close_to_tell": 1}, "on_each_pair's_order": {"agree": 40, "disagree": 0, "too_close_to_tell": 5}, "mean_difference": 0.02, "mean_absolute_difference_as_percent_of_the_mean_size": 5.5, "mean_absolute_difference_in_changes_between_members_as_percent_of_their_mean_size": 6.4}, "PBEsol against r²SCAN": {"on_each_member's_sign": {"agree": 8, "disagree": 0, "too_close_to_tell": 2}, "on_each_pair's_order": {"agree": 37, "disagree": 2, "too_close_to_tell": 6}, "mean_difference": -0.5, "mean_absolute_difference_as_percent_of_the_mean_size": 21.0, "mean_absolute_difference_in_changes_between_members_as_percent_of_their_mean_size": 25.6}}}]}